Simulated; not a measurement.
{"formula": "La2Zn5Sn", "space_group": "Cmcm", "property": "optical response and colour of a metal", "method": {"name": "r²SCAN", "program": "dft", "known_error": "In our tests on 21 metals, its reflectance near 633 nm missed the measured one by 4 percentage points in the median, but by 19 to 28 in copper, TiN and AuAl₂, and in an earlier test by 38 in VN."}, "notes": ["The spectrum is that of independent particles, without local fields or spin–orbit coupling. The free electrons' damping isn't calculated, but taken as 0.1 eV. The transitions between bands are smeared by 0.1 eV, and their lifetimes, which would smooth peaks and dips, are left out.", "A reflectance is a flat surface's at normal incidence, and the colour is that of its mirror reflection in daylight. They and ε are means over polarisations. The film is free-standing and has that mean ε, and the sunlight is AM1.5G. The sphere is far smaller than the wavelength, and a value for a range is a mean over photon energy.", "r²SCAN misplaces the f levels of La, so the transitions from or to them are unreliable.", "The lowest plasmon is taken as the first energy at which ε₁ rises through zero with an ε₂ under 2, or under 5 if that zero is sharp. The strongest peak of energy loss can lie far higher. Over 8 eV ε₁ often grazes zero, so the plasmon can be many eV wide, and another zero could have counted. Its energy hasn't been tested against measurement."], "structure": {"cell": {"a": 4.541, "b": 16.719, "c": 9.099}, "sites": [["La", "4a", 0, 0, 0], ["La", "4c", 0, 0.2079, 0.25], ["Zn", "4c", 0, 0.3971, 0.25], ["Zn", "8f", 0, 0.1847, 0.6096], ["Zn", "8f", 0, 0.3432, 0.5129], ["Sn", "4c", 0, 0.5573, 0.25]], "relaxed_in": "r²SCAN", "starting_structure": "a measured one from the Crystallography Open Database"}, "values": {"unscreened_plasma_energy_of_free_electrons_eV": 2.74, "least_unscreened_plasma_energy_over_polarisations_eV": 1.97, "polarisation_of_plasmon_and_onset": "along a", "lowest_plasmon_eV": 12.7, "interband_onset_eV": null, "reflectance_percent": {"450 nm": 55, "550 nm": 55, "633 nm": 54, "650 nm": 54}, "permittivity_at_633_nm": {"ε1": 0.12, "ε2": 23}, "interband_ε2": {"0.5 eV": 68, "0.75 eV": 40, "1 eV": 30, "1.25 eV": 27, "1.5 eV": 27, "2 eV": 22, "3 eV": 14, "5 eV": 8.1}, "colour_CIELAB": {"L*": 79, "a*": -1, "b*": 0, "C*": 1}, "sunlight_absorbed_by_an_opaque_piece_percent": 43, "daylight_through_a_10_nm_film_percent": 21, "width_of_hyperbolic_range_eV": 0.0, "absorption_of_a_small_sphere_in_water_um2_per_um3": {"400 to 700 nm": 14, "700 to 1350 nm": 5.1}, "mean_interband_ε2_from_800_to_2500_nm": 35}, "ground_state": {"method": "r²SCAN", "program": "dft", "energy_above_hull_meV_per_atom": 1, "magnetic_order": "none"}, "notes_on_the_results": {"notes": ["The free electrons' plasma energy is 2.74 eV (3.5 along a, 2.0 along b and 2.6 along c). The plasmon is given for light polarised along a, where the crystal conducts best. That polarisation's ε₁ first rises through zero at 1.09 eV, but with an ε₂ of 22 that is too damped to count as a plasmon. The lowest zero that is sharp, or has little loss, is the plasmon at 12.70 eV.", "For light polarised along a, the ε₂ of the transitions between bands is already over 1 at 0.3 eV, the lowest energy that is looked at, so no onset is given. A clear window, in which it stays under 1 just above the plasmon, is looked for only where the plasmon lies under 5 eV.", "At 633 nm, by axis, ε is 3.2 + 20i along a, −8.3 + 31i along b and 5.4 + 17i along c. Depending on the polarisation, it reflects 51% along a, 66% along b and 46% along c, a contrast of 19 points by the unrounded values.", "The absorption of a small sphere of it in water has no strong, clear peak between 0.5 and 5 eV, but rises to 66 μm² per μm³ by 5 eV. The sphere's plasmon needs ε₁ near −3.5 and a small ε₂.", "From 0.3 eV, the lowest energy that is looked at, to 1.27 eV, ε₁ is negative for one polarisation and positive for another, and that is the widest of several such stretches. But to count as hyperbolic it has to be larger in size than ε₂ in both, and no such range is 0.05 eV wide. Within that stretch it comes nearest at 0.40 eV, where ε is −31 + 79i along a, 23 + 76i along b and 1.4 + 94i along c."]}, "run_times": {"this_property": ["r²SCAN single point with independent-particle optics (16 atoms, 192 k-points, 146 empty bands): 33 min on 16 vCPUs (AMD EPYC)."]}}